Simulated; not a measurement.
{"formula": "Ba2InNbO6", "space_group": "Fm-3m", "property": "spin–orbit splittings at the band edges", "method": {"name": "r²SCAN with spin–orbit coupling", "program": "dft", "known_error": "In our tests on 11 semiconductors with no atom heavier than tellurium, r²SCAN's split-off energies were typically 5% under the measured ones (in Carrier and Wei, arXiv:cond-mat/0403409), while its gaps are usually too narrow, and its spin splittings have had only one test against measurement (Sakano et al., arXiv:1205.3005)."}, "notes": ["The bands, and so the gap, were made self-consistent with spin–orbit coupling, with no atom moved.", "The crystal has an inversion, which with time reversal keeps every level twofold, so no band's spins are split.", "The remaining notes are on the crystal's structure and ground state.", "In a wide-gap oxide of Ti, V, Nb, Ta, Mo or W, the gap in r²SCAN is typically 0 to 15% below the measured edge of absorption, by our tests."], "values": {"r²SCAN_gap_without_the_coupling_eV": 4.04, "r²SCAN_gap_with_the_coupling_eV": 4.04, "valence_top_at": "Γ", "conduction_bottom_at": "X", "valence_split_off_energy_eV": 0.018, "valence_spin_splitting_meV": 0, "valence_spin_splitting_coefficient_α_eV_Å": 0, "conduction_spin_splitting_meV": 0, "conduction_spin_splitting_coefficient_α_eV_Å": 0}, "structure": {"cell": {"a": 8.307}, "sites": [["Ba", "8c", 0.25, 0.25, 0.25], ["In", "4a", 0, 0, 0], ["Nb", "4b", 0.5, 0.5, 0.5], ["O", "24e", 0.2603, 0, 0]], "relaxed_in": "r²SCAN", "starting_structure": "a calculated one from the Materials Project"}, "ground_state": {"method": "r²SCAN", "program": "dft", "energy_above_hull_meV_per_atom": 0, "magnetic_order": "none"}, "notes_on_the_results": {"notes": ["Without the coupling, the valence edge at Γ is a threefold level. With it, the edge there is fourfold, counting spins, and a twofold level lies 18 meV lower, which is the split-off energy.", "Without the coupling, the conduction edge isn't a threefold level that lies clear of the other bands, so it gets no split-off energy."]}, "run_times": {"this_property": ["r²SCAN+SOC single point with band energies (10 atoms, 4×4×4 k-mesh, with a search for the band edges): 20 s on 16 vCPUs (AMD EPYC)."]}}